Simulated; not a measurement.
{"material": "amorphous Si₆₂Li₂₁Al₁₇ oxide", "family": "silicate glasses and oxynitrides", "design": {"base": "Si", "second": "Li", "second_percent": 21, "third": "Al", "third_percent": 17, "fourth": null, "fourth_percent": 0, "nitrogen": 0}, "nominal_atomic_percent": {"Al": 6.54, "Li": 8.08, "O": 61.54, "Si": 23.85}, "method": "One cell of this glass, which learned potentials quenched from the melt and DFT then relaxed. One cell's values scatter about the glass's. Springs kept the hot anions from pairing. So fast a quench leaves more disorder than a real glass has, and the composition may really crystallise or unmix. VASP then calculated the cells in r²SCAN+rVV10 at one k-point, without spin. A cell counts as relaxed if no force is over 0.15 eV/Å. A learned potential proposes how the ions follow a strain or a field, and directions in which it slides are pinned. That can leave one cell's modulus a fifth too high. The moduli are Voigt's averages, an upper bound. Neighbours are counted within 1.32 times the cation's usual distance to its three nearest anions, and their means are over the cations. The mean bond length averages each kind of bond's median. The formation energy is from the elements' crystals and molecules, whose runs had their own cutoff and k-meshes, with no correction. The electrons' responses are plain r²SCAN's. The spectrum is of independent electrons on a finer mesh, with the empty bands raised by HSE06's shift. Tauc's line is fitted where α is 30,000 to 200,000 per cm, and no gap is given where it ends well below the cells' lowest transitions. The index is at 633 nm, from ε∞ in a finite field, with that spectrum's dispersion.", "check_against_measurements": {"summary": "Against measurements on dense films and bulk glasses of oxides and oxynitrides, this method's mean error, and its root-mean-square error in a change, were: density 1% low and 5% (45 cases); Young's modulus 18% low and 21% (29 cases); index 1% high and 3% (34 cases); dielectric constant κ 3% low and 37% (76 cases); Tauc gap 13% low and 23% (31 cases, and 1 with no value). Over amorphous materials of all sorts, they were 1% high and 2% for 50 bond lengths, and 1% high and 13% for 53 coordination numbers. No formation energy or thermal conductivity was compared.", "properties": {"density": {"bar": "met", "least_change_taken_as_resolved": "12%"}, "Young's modulus": {"bar": "missed, with an error in a change of 21% (23% among films), against a bar of 11% and 64% for predicting no change", "least_change_taken_as_resolved": "26%"}, "refractive index": {"bar": "missed, with an error in a change of 4.1% among films, against a bar of 3.5% and 19% for predicting no change", "least_change_taken_as_resolved": "7%"}, "dielectric constant κ": {"bar": "missed, with an error in a change of 37% (45% among films), against a bar of 15% and 90% for predicting no change", "least_change_taken_as_resolved": "45%"}, "Tauc gap": {"bar": "missed, with an error in a change of 23%, against a bar of 9% and 39% for predicting no change", "least_change_taken_as_resolved": "26%"}, "mean bond length": {"bar": "missed, with an error in a change of 2.7% among films, against a bar of 2% and 22% for predicting no change", "least_change_taken_as_resolved": "4%"}, "mean coordination number": {"bar": "missed, with an error in a change of 13% (15% among films), against a bar of 10% and 69% for predicting no change", "least_change_taken_as_resolved": "17%"}}}, "atoms_in_the_cell": {"Al": 6, "Li": 8, "O": 61, "Si": 24}, "density_g_per_cm3": 2.194, "youngs_modulus_gpa": 61.122, "mean_coordination": 3.868, "mean_bond_length_angstrom": 1.708, "formation_energy_ev_per_atom": -2.948, "static_dielectric_constant": 4.539, "refractive_index": 1.475, "tauc_gap_ev": 6.926, "bulk_modulus_gpa": 37.301, "shear_modulus_gpa": 24.909, "electronic_dielectric_constant": 2.153, "hse06_gap_between_levels_at_gamma_ev": 5.977, "failures": [], "structure_from_the_learned_potential": {"cubic_cell_side_angstrom": 11.201, "positions_angstrom": {"Al": [[5.661, 8.89, 0.509], [7.088, 4.198, 9.358], [5.857, 5.924, 0.478], [10.335, 4.642, 5.812], [7.651, 8.58, 7.797], [3.577, 10.772, 8.143]], "Li": [[5.868, 1.261, 3.619], [4.896, 11.178, 10.464], [7.966, 4.158, 3.589], [8.337, 7.016, 10.382], [5.905, 3.384, 5.564], [9.527, 4.529, 8.375], [4.623, 8.375, 6.582], [5.967, 0.477, 6.276]], "O": [[3.958, 9.687, 9.467], [2.453, 8.86, 5.134], [7.002, 5.612, 10.388], [10.76, 11.022, 6.509], [0.757, 3.634, 9.043], [4.294, 3.249, 1.871], [2.715, 5.306, 8.942], [4.576, 9.949, 1.301], [10.237, 3.375, 7.031], [10.915, 11.184, 1.693], [8.497, 3.185, 9.689], [1.083, 1.842, 7.119], [4.613, 0.805, 8.807], [4.17, 10.373, 6.446], [2.533, 3.642, 11.026], [3.384, 8.163, 2.797], [4.739, 5.117, 3.663], [7.735, 4.787, 7.83], [10.627, 7.927, 8.803], [9.342, 1.571, 0.33], [5.278, 2.232, 6.76], [4.357, 7.215, 5.064], [1.868, 10.684, 7.883], [7.364, 9.315, 2.96], [8.884, 7.204, 2.284], [3.791, 7.454, 8.211], [3.839, 10.604, 3.744], [4.135, 5.556, 0.707], [11.197, 8.586, 2.163], [2.048, 10.213, 1.785], [6.144, 5.396, 5.864], [6.527, 4.826, 1.768], [8.17, 8.781, 9.501], [8.935, 10.163, 0.409], [9.293, 10.085, 4.53], [6.471, 7.542, 1.353], [3.222, 2.866, 8.504], [10.416, 1.571, 9.015], [6.824, 0.105, 4.644], [0.447, 9.466, 10.948], [10.391, 7.192, 0.078], [6.325, 3.051, 3.691], [11.153, 5.975, 2.337], [1.652, 7.388, 9.991], [5.918, 8.674, 8.002], [7.908, 7.176, 6.819], [1.906, 6.423, 4.141], [6.758, 6.925, 3.896], [8.17, 0.399, 9.525], [5.195, 7.679, 10.513], [8.412, 9.886, 6.978], [0.225, 4.491, 4.451], [10.572, 8.455, 6.201], [1.923, 0.203, 5.347], [5.674, 3.236, 9.262], [6.458, 10.17, 10.858], [1.453, 7.172, 7.358], [10.456, 5.918, 7.035], [8.445, 0.45, 2.583], [2.066, 4.542, 2.29], [8.644, 4.952, 5.308]], "Si": [[5.508, 6.164, 4.592], [3.456, 9.747, 2.395], [2.957, 7.602, 4.258], [1.055, 5.286, 3.322], [7.953, 10.625, 3.785], [5.501, 3.994, 2.69], [4.79, 8.362, 9.115], [9.383, 0.275, 1.282], [2.367, 6.816, 8.638], [7.685, 5.631, 6.477], [3.12, 10.357, 5.194], [7.419, 7.747, 2.68], [0.01, 2.587, 8.033], [0.556, 9.87, 1.328], [2.335, 3.823, 9.419], [3.23, 4.299, 1.146], [4.767, 2.348, 8.27], [10.408, 7.245, 1.739], [7.964, 10.182, 10.295], [9.076, 1.716, 9.92], [9.73, 9.858, 6.077], [11.043, 7.378, 7.296], [0.187, 8.034, 10.233], [1.076, 0.285, 6.743]]}}, "structure_relaxed_by_dft": {"cubic_cell_side_angstrom": 11.222, "positions_angstrom": {"Al": [[5.669, 8.904, 0.511], [7.096, 4.211, 9.375], [5.855, 5.957, 0.465], [10.358, 4.66, 5.834], [7.664, 8.595, 7.806], [3.599, 10.789, 8.162]], "Li": [[5.908, 1.252, 3.578], [4.888, 11.192, 10.512], [7.995, 4.112, 3.65], [8.353, 7.021, 10.395], [5.804, 3.404, 5.542], [9.542, 4.551, 8.402], [4.646, 8.388, 6.596], [5.984, 0.484, 6.277]], "O": [[3.967, 9.695, 9.484], [2.461, 8.869, 5.151], [7.002, 5.628, 10.398], [10.784, 11.034, 6.54], [0.76, 3.627, 9.066], [4.298, 3.272, 1.856], [2.711, 5.307, 8.928], [4.592, 9.966, 1.313], [10.261, 3.393, 7.054], [10.94, 11.213, 1.683], [8.495, 3.185, 9.699], [1.076, 1.845, 7.137], [4.632, 0.801, 8.835], [4.178, 10.386, 6.463], [2.532, 3.678, 11.046], [3.399, 8.175, 2.811], [4.754, 5.126, 3.663], [7.747, 4.806, 7.851], [10.658, 7.964, 8.817], [9.345, 1.568, 0.323], [5.256, 2.23, 6.771], [4.375, 7.225, 5.075], [1.887, 10.717, 7.907], [7.393, 9.317, 2.98], [8.896, 7.211, 2.261], [3.804, 7.459, 8.226], [3.839, 10.615, 3.758], [4.132, 5.595, 0.711], [11.195, 8.617, 2.164], [2.054, 10.216, 1.793], [6.154, 5.4, 5.87], [6.528, 4.851, 1.747], [8.19, 8.794, 9.508], [8.952, 10.178, 0.4], [9.327, 10.113, 4.539], [6.47, 7.558, 1.361], [3.226, 2.856, 8.543], [10.424, 1.575, 9.032], [6.85, 0.107, 4.643], [0.456, 9.484, 10.966], [10.432, 7.2, 0.076], [6.327, 3.059, 3.678], [11.182, 6.005, 2.359], [1.662, 7.397, 9.999], [5.933, 8.687, 8.026], [7.903, 7.192, 6.82], [1.921, 6.431, 4.16], [6.778, 6.925, 3.897], [8.177, 0.395, 9.54], [5.204, 7.687, 10.538], [8.433, 9.892, 6.984], [0.228, 4.511, 4.473], [10.594, 8.467, 6.207], [1.924, 0.196, 5.369], [5.686, 3.244, 9.267], [6.471, 10.174, 10.873], [1.458, 7.188, 7.364], [10.467, 5.937, 7.062], [8.464, 0.434, 2.577], [2.071, 4.564, 2.299], [8.663, 4.961, 5.333]], "Si": [[5.524, 6.174, 4.594], [3.464, 9.759, 2.404], [2.97, 7.611, 4.273], [1.061, 5.301, 3.337], [7.981, 10.636, 3.789], [5.512, 4.012, 2.672], [4.801, 8.369, 9.135], [9.404, 0.27, 1.275], [2.374, 6.824, 8.643], [7.693, 5.64, 6.491], [3.123, 10.37, 5.211], [7.435, 7.752, 2.678], [0.006, 2.591, 8.054], [0.558, 9.891, 1.329], [2.336, 3.831, 9.438], [3.228, 4.331, 1.149], [4.771, 2.345, 8.292], [10.43, 7.259, 1.739], [7.978, 10.193, 10.307], [9.08, 1.717, 9.933], [9.756, 9.876, 6.087], [11.066, 7.4, 7.312], [0.197, 8.05, 10.25], [1.079, 0.286, 6.767]]}}, "run_times": ["melt and quench on the learned potential PET-MAD-S 1.6 (with VASP's single points, to correct its pressure), 6 runs (99 to 103 atoms): 5,645 to 6,106 s each on 4 vCPUs (AMD EPYC).", "r²SCAN+rVV10 relaxation in VASP, 6 runs (99 to 103 atoms): 435 to 949 s each on 16 vCPUs (AMD EPYC, Intel Xeon).", "r²SCAN response to a field in VASP, 4 runs (99 to 103 atoms): 671 to 2,001 s each on 16 vCPUs (AMD EPYC, Intel Xeon).", "r²SCAN response to a field in VASP (again, by damped steps, as the Born charges had missed their sum rule), 3 runs (99 to 100 atoms): 1,915 to 2,756 s each on 16 vCPUs (AMD EPYC).", "r²SCAN+rVV10 force constants in VASP, 4 runs (99 to 103 atoms): 510 to 684 s each on 16 vCPUs (AMD EPYC, Intel Xeon).", "r²SCAN+rVV10 elastic constants in VASP, 6 runs (99 to 103 atoms): 765 to 1,120 s each on 16 vCPUs (AMD EPYC, Intel Xeon).", "HSE06 levels in VASP, 4 runs (99 to 103 atoms): 94 to 176 s each on 16 vCPUs (AMD EPYC, Intel Xeon).", "r²SCAN optical spectrum in VASP, 4 runs (99 to 103 atoms): 354 to 713 s each on 16 vCPUs (AMD EPYC)."]}